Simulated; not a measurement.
{"formula": "Au3GeP7", "space_group": "P2_1/m", "property": "Seebeck coefficient against doping and temperature", "of": {"carriers": "electrons"}, "method": {"name": "Boltzmann equation at a constant relaxation time, on r²SCAN's bands with spin–orbit coupling", "program": "The DFT code and BoltzTraP2 26.3.1", "known_error": "In our tests on six undoped semimetals at 300 K, it had the wrong sign in four, and missed the measured coefficients by 9 to 177 μV/K. In later tests with the DFT code on ScAs and WSi₂, whose bands overlap by over 1 eV, it had the right signs, and missed their small coefficients by up to 7 μV/K. Our only test on a doped crystal whose bands overlap by over 0.1 eV in r²SCAN was Cu₃SbSe₄, which is really a semiconductor, and there it missed measured coefficients by up to 340 μV/K. Our checks add no k-points between the lines that a note describes, so a value can occasionally be off by several times what they show, above all where many bands cross near an edge, as in a supercell."}, "notes": ["Each mass is that of one parabolic band with as many electrons and the same conductivity or Seebeck coefficient. Those are of the electrons alone, and count the undoped crystal's own among them.", "The values without an axis are for grains of all orientations side by side. In so low a symmetry the axes are the conductivity's principal ones, which are found anew at each doping and temperature.", "While one sign of carrier conducts, the coefficient depends on how the relaxation time changes with energy, and not on its length. The second set of values has scattering in proportion to the density of states, which in doped crystals missed measurements by more, nearly always falling short, and sometimes had the wrong sign. Among undoped semimetals it had the measured sign in CoSi, NbP, NbAs, TaAs and ScAs, but on r²SCAN's bands not in Fe₂VAl.", "Doping only moves the Fermi level in the static crystal's bands, which is crude at 10²¹ per cm³. Phonon drag and polarons are left out, and whether the crystal can be so doped or so heated isn't calculated."], "caution": "Some of these results are doubtful; see the notes after them.", "values": {"net_doping_per_cm3": [1e+18, 1e+19, 1e+20, 1e+21], "seebeck_coefficient_microvolt_per_K": {"300 K": [10, 10, 1, -21], "600 K": [8, 7, -4, -41], "900 K": [4, 3, -7, -53]}, "seebeck_coefficient_with_scattering_by_density_of_states_microvolt_per_K": {"300 K": [-16, -16, -22, 3], "600 K": [-22, -22, -28, -1], "900 K": [-19, -19, -23, -6]}, "seebeck_coefficient_by_axis_microvolt_per_K": {"best conducting": {"300 K": [47, 47, -35, -24], "600 K": [65, 65, -66, -45], "900 K": [73, 72, -86, -62]}, "second": {"300 K": [-37, -36, 38, -5], "600 K": [-66, -66, 56, -14], "900 K": [-85, -85, 66, -13]}, "third": {"300 K": [30, 30, 21, -31], "600 K": [37, 36, 21, -59], "900 K": [36, 35, 20, -74]}}, "conductivity_over_relaxation_time_1e18_per_ohm_m_s": {"300 K": [23, 23, 22, 48], "600 K": [26, 26, 25, 47], "900 K": [30, 30, 30, 46]}, "conductivity_over_relaxation_time_by_axis_1e18_per_ohm_m_s": {"best conducting": {"300 K": [29, 29, 31, 89], "600 K": [33, 33, 34, 86], "900 K": [38, 38, 38, 83]}, "second": {"300 K": [28, 28, 25, 31], "600 K": [31, 31, 30, 30], "900 K": [35, 35, 35, 31]}, "third": {"300 K": [11, 11, 10, 24], "600 K": [13, 12, 12, 23], "900 K": [15, 15, 15, 24]}}, "undoped_seebeck_coefficient_microvolt_per_K": {"300 K": 10, "600 K": 8, "900 K": 4}, "undoped_seebeck_coefficient_with_scattering_by_density_of_states_microvolt_per_K": {"300 K": -16, "600 K": -22, "900 K": -19}, "undoped_seebeck_coefficient_by_axis_microvolt_per_K": {"best conducting": {"300 K": 47, "600 K": 65, "900 K": 73}, "second": {"300 K": -37, "600 K": -66, "900 K": -85}, "third": {"300 K": 30, "600 K": 37, "900 K": 37}}, "undoped_conductivity_over_relaxation_time_1e18_per_ohm_m_s": {"300 K": 23, "600 K": 26, "900 K": 30}, "undoped_conductivity_over_relaxation_time_by_axis_1e18_per_ohm_m_s": {"best conducting": {"300 K": 29, "600 K": 34, "900 K": 38}, "second": {"300 K": 28, "600 K": 31, "900 K": 35}, "third": {"300 K": 11, "600 K": 13, "900 K": 15}}, "undoped_carriers_of_each_sign_per_cm3": {"300 K": 1.8e+20, "600 K": 2.2e+20, "900 K": 2.8e+20}, "fermi_level_above_the_conduction_band_bottom_eV": {"300 K": [0.2, 0.2, 0.22, 0.47], "600 K": [0.21, 0.21, 0.23, 0.46], "900 K": [0.21, 0.21, 0.24, 0.45]}, "conductivity_mass_in_electron_masses": {"300 K": [0.38, 0.38, 0.4, 0.59], "600 K": [0.42, 0.42, 0.43, 0.61], "900 K": [0.47, 0.47, 0.48, 0.65]}, "seebeck_mass_in_electron_masses": {"300 K": [0.52, 0.53, 0.56, 0.7], "600 K": [0.58, 0.59, 0.61, 0.72], "900 K": [0.63, 0.63, 0.64, 0.73]}, "highest_power_factor_over_relaxation_time_1e10_W_per_m_K2_s": {"300 K": 2.8, "600 K": 7.9, "900 K": 13}, "doping_at_that_power_factor_per_cm3": {"300 K": 6e+20, "600 K": 9e+20, "900 K": 1e+21}, "seebeck_coefficient_at_that_power_factor_microvolt_per_K": {"300 K": -28, "600 K": -43, "900 K": -53}, "overlap_of_these_bands_eV": 0.32}, "structure": {"cell": {"a": 6.237, "b": 10.892, "c": 6.345, "beta": 108.16}, "sites": [["Au", "2e", 0.0674, 0.25, 0.3053], ["Au", "4f", 0.3122, 0.6064, 0.6904], ["Ge", "2e", 0.6956, 0.25, 0.9557], ["P", "2e", 0.2861, 0.25, 0.7163], ["P", "4f", 0.1686, 0.0794, 0.831], ["P", "4f", 0.2014, 0.5962, 0.2854], ["P", "4f", 0.283, 0.0884, 0.1944]], "relaxed_in": "r²SCAN", "starting_structure": "a guess, made by putting other elements into another crystal's structure, and relaxing or resizing it with learned potentials"}, "ground_state": {"method": "r²SCAN", "program": "dft", "energy_above_hull_meV_per_atom": 23, "magnetic_order": "none"}, "notes_on_the_results": {"notes": ["The undoped crystal's own electrons and holes change the coefficient by 10 μV/K or more up to 10²⁰ per cm³ at 300 K, up to 10²⁰ at 600 K and up to 10²¹ at 900 K, and the second set's often at heavier doping and lower temperature too. Those values, of which some even have their sign reversed, hang on the overlap, and on giving electrons and holes the same relaxation time. r²SCAN can close a real gap.", "The bands have an overlap of 0.32 eV, against an overlap of 0.37 eV without spin–orbit coupling. A narrow gap or an overlap can change much with the method, and these results with it.", "Within 0.3 eV of their bottom, the conduction bands have minima at the zone-boundary point k = (0, 0, 0.5) (one valley) and at the zone-boundary point k = (0, 0, 0.5) (one valley, 0.20 eV higher). Here k is in the reciprocal axes of the conventional cell. Valleys with a barrier of under 15 meV between them count as one. Where two bands cross, the interpolation can make the crossing look like a valley.", "The sums count the calculated bands' states within 1.2 eV of the band edges, with BoltzTraP2's limit on the Fermi function's argument (fd._FD_XMAX) set to 60. For the second set, our script finds the mean squared velocity at each energy in bins of 0.005 meV, on up to eight randomly shifted k-meshes.", "BoltzTraP2 interpolated the bands from 1,578 k-points that symmetry leaves distinct, and misses further points near the edges by about 3 meV. The crystal's lattice planes lie up to 10.9 Å apart, so each k-point near a band edge was put on a line of 12 across the zone, at right angles to those planes. As a check, the sums were repeated with lines of half as many, and with a Fourier series that is smoother from one line to the next, and on a coarser mesh of the interpolated bands, each time with other random shifts. That changes the given tables of Seebeck coefficients and conductivities by 3% or less, with a coefficient's size taken as at least 86 μV/K and at most 500.", "If the real crystal has a gap, even HSE06 may leave it too narrow or closed, since the structure was relaxed without one, which can move the bonds that set it.", "The undoped values hang on the overlap, and the coefficient above all on the assumption that electrons and holes have the same relaxation time. At 300, 600 and 900 K the two sets disagree even in its sign, so the bands alone don't settle it.", "The highest power factor is sought among the dopings of 10¹⁷ to 10²¹ per cm³ that give the coefficient the carriers' own sign, and leave the Fermi level within 0.5 eV of the overlap. At 900 K it is still rising at one of those limits. At 300, 600 and 900 K its coefficient is under 100 μV/K in size, so the carriers' own conduction of heat would leave a poor thermoelectric."]}, "run_times": {"this_property": ["r²SCAN+SOC single point with band energies, 6 runs (22 atoms, 144 k-points): from 92 s (bands at 38 k-points) to 3.4 min (bands at 117 k-points) on 16 vCPUs (Intel Xeon), summing to 13 min.", "r²SCAN+SOC single point with band energies, 5 runs (22 atoms, 144 k-points): from 3.2 min to 5.6 min (both of those: bands at 188 k-points) on 16 vCPUs (Intel Xeon), summing to 21 min.", "BoltzTraP2, band interpolation and Boltzmann transport, 4 runs (22 atoms, 12 bands): from 40 s to 93 s (both of those: 1,578 irreducible k-points) on 4 vCPUs (AMD EPYC), summing to 4.8 min.", "BoltzTraP2, band interpolation and search for valleys (22 atoms, 12 bands, 643 irreducible k-points): 17 s on 4 vCPUs (AMD EPYC).", "Together these used 9.5 vCPU-hours."]}}